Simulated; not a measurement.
{"fragment": "MoOCl4", "formula": "MoOCl4", "covered_by": "CH3*, 8 in the cell, or 7.2 a nm²", "face": "Mo(321)", "about": "Part of a network of reactions for the thermal atomic layer deposition of Mo on itself. The slab was cut from the crystal at rev-vdW-DF2's lattice (a = 3.149 Å), and is 8.2 Å thick, with its lowest 45% of atoms held. It has narrow (110) terraces, between close-packed steps. In rev-vdW-DF2's tests of this slab with Cl, CO and an adatom, a finer k-mesh than the energies' moved an energy of adsorption by up to 0.02 eV (0.9%), a wider cell (where the site was the same) by 0.010 eV (0.5%), and more held layers by 0.007 eV (0.4%), where the percentages are of those energies' mean size.", "method": "Plane-wave PAW DFT in our DFT code. rev-vdW-DF2 made the structures and vibrations, from starts that learned potentials proposed, and r²SCAN+rVV10, optB88-vdW and RPBE are single points on those structures. optB88-vdW is close kin to rev-vdW-DF2, so their agreement shows little. RPBE has no dispersion, so it binds large fragments too weakly, to the slab and to each other. A star marks what is adsorbed. Energies are electronic, with no zero-point energy unless they say so. PET-MAD ran with D3 dispersion. The slab is Mo66, with its lowest 30 atoms held, in a cell of 1.11 nm² by 25 Å, with a dipole correction. Its k-mesh is 2×2 shifted for structures and 3×3 for energies, which are extrapolated from a Gaussian smearing of 0.2 eV. Each energy had a search for lower electronic states. rev-vdW-DF2's also tested for a magnet, and the other methods have spin only where it found one. In a bond or a structure the slab's atoms are marked (s) and the layer's (l), and z is from the slab's highest atom under the layer alone. Atoms count as bonded within 1.22 times the sum of their covalent radii plus 0.1 Å, and hollows of different stacking aren't told apart. Wavenumbers are with the slab held still, so by the reduced mass the stretch of a bond to one of its atoms is too low, by up to about half where that atom is much the lighter. The layer is held still too, so the stretch of a heavy atom's bond to one of its light atoms can be several times too low. The layer's copies are spectators, and whatever the equation names is added to them. Every structure has that same count, which stay whole on the slab but are arranged anew, and its energy is taken against the layer alone, as its own search arranged it, which needn't be the lowest way. What is added can squeeze the spectators into the rest of a small cell, which can cost more than on a wide face at this coverage. Only a metal atom that is added, bare or in a complex, may bond to spectators, and not if one of its ligands is their like. Any other bond to one counts as another species, and so as another step. Whether such a layer would form, or last at a process's temperature, isn't tested here.", "the_layer_alone_in_rev-vdW-DF2": {"copies_by_their_bonds": {"C to 2 Mo": 6, "C to 3 Mo": 2}}, "known_errors": ["Against 9 binding energies of H, O and small molecules on Ru, Rh and Ir, derived from measurements, the mean absolute error was 0.33 eV (29% of the mean size) in rev-vdW-DF2, 0.49 (43%) in r²SCAN+rVV10, 0.33 (29%) in optB88-vdW and 0.29 (25%) in RPBE. In rev-vdW-DF2, all of them were too strong. RPBE's error is mostly that of NH₃ and two alkanes, which it binds too weakly or not at all. In rev-vdW-DF2, 7 differences between them of over 0.2 eV (0.61 on average) were 25% off, and 100% had the right sign. So rev-vdW-DF2 missed our pass mark (0.2 eV and 25%, with differences under 50% off and 85% right in sign). Trends between faces are barely tested. No measured case had a halogen, a precursor or a large ligand, or was on Mo or a compound.", "In all 26 whole reactions that were checked against tabulated enthalpies (of metal halides, carbonyls and RuO₄), all four methods put the way from the gaseous precursor to the film too far uphill, by a mean 1.6 to 1.9 eV a molecule (47% to 57% of the mean size). Their spread doesn't show this error, and how it's shared among the steps is unknown.", "That check is of clean faces. Among spectators only two values were checked, water's binding among O on Ru and CO's barrier to burning among O on Rh (with 0.44 of a layer, against the measured 0.5), and the mean absolute error was 0.18 eV (20% of the mean size) in rev-vdW-DF2, 0.33 (37%) in r²SCAN+rVV10, 0.18 (21%) in optB88-vdW and 0.27 (30%) in RPBE. These are too few for a pass.", "A lower arrangement may exist. A fragment that is no step's reactant has seldom had such a start.", "Of 161 random states and tops on covered faces, a search twice as long from another seed found one lower by over 0.1 eV for 29 (18%), by 1.12 eV at most, and only a higher one for 25. It found one for 1 of the 2 that had none.", "In 14 random cases with no spin in the narrower cells, VASP's r²SCAN+rVV10 gave the saddles' heights over their two ends within 0.008 eV of this program's on average (1.0% of their mean size), and 0.04 eV at worst."], "search": "The learned potential PET-MAD relaxed 56 starts, and then 32 changes to the lowest. The starts brought the free molecule down onto the layer or into a hole in it, or took its poses from the clean face, so a lower form may lie behind a barrier. Some were set aside, as it broke up (3 starts). Another learned potential relaxed the lowest again. DFT relaxed 5 of the proposed structures.", "reaction": "MoOCl4(g) → MoOCl4*", "its_energy_eV": {"covered": {"rev-vdW-DF2": -3.3, "r²SCAN+rVV10": -3.81, "optB88-vdW": -3.03, "RPBE": 0.18, "range": "3.99 eV, 155% of their mean size (0.78 eV without RPBE)", "signs": "differ, but only by RPBE's"}, "clean": {"rev-vdW-DF2": -6.87, "r²SCAN+rVV10": -7.59, "optB88-vdW": -6.79, "RPBE": -4.65}}, "rise_from_the_clean_face_eV": {"rev-vdW-DF2": 3.57, "r²SCAN+rVV10": 3.79, "optB88-vdW": 3.76, "RPBE": 4.83, "range": "1.26 eV, 32% of their mean size (0.22 eV without RPBE)", "signs": "agree"}, "in_rev-vdW-DF2": {"bonded": "Mo to 4 Mo; Cl to 1 Mo; Cl to 3 Mo; Cl to 2 Mo; O to 3 Mo", "bonded_on_the_clean_face": "Mo to 4 Mo; Cl to 2 Mo (×3); O to 3 Mo", "bonds_to_the_slab_Å": {"Mo1–Mo(s)": [2.62, 2.82, 2.84, 3.16], "Cl2–Mo(s)": [2.54], "Cl3–Mo(s)": [2.5, 2.53, 2.87], "Cl5–Mo(s)": [2.47, 2.52], "O6–Mo(s)": [2.06, 2.1, 2.13]}, "own_bonds_Å": {"Mo1–Cl2": 2.44, "Mo1–Cl3": 2.44, "Mo1–Cl4": 2.47, "Mo1–Cl5": 2.43, "Mo1–O6": 2.05}, "bader_charge_e": -2.2, "bader_charges_e": {"Mo1": 1.16, "Cl2": -0.57, "Cl3": -0.56, "Cl4": -0.58, "Cl5": -0.53, "O6": -1.12}, "work_function_eV": {"the_layer_alone": 3.82, "with_it": 4.68}, "wavenumbers_cm-1": "80 98 119 131 144 147 187 201 212 237 251 263 290 310 326 339 431 583", "to_the_nearest_spectators_Å": ["Cl3–H(l) 2.34", "Cl4–H(l) 2.67", "O6–C(l) 2.81"], "structure_Å": "Mo1 0.00 0.00 1.04; Cl2 0.73 -2.02 2.20; Cl3 2.33 0.69 1.24; Cl4 0.14 1.12 3.24; Cl5 -2.23 -0.35 1.95; O6 -0.52 1.78 0.17; Mo(s) 0.47 -0.85 -1.62; Mo(s) -1.54 1.01 -1.52; Mo(s) 1.32 1.63 -0.84; Mo(s) -1.68 -1.69 -0.04; Mo(s) 0.45 -3.44 0.11; Mo(s) 3.44 -0.20 -0.85; Mo(s) 4.37 2.21 -0.08; Mo(s) -3.70 0.30 0.02; Mo(s) -0.61 3.60 -0.79; H(l) 3.28 -1.44 1.46; H(l) -0.02 3.47 1.97; C(l) -2.50 3.75 0.53"}, "doubts": ["Some of these results are doubtful; see the notes after them."], "notes_on_the_results": {"doubts": ["On PET-MAD 50 of 64 starts of MoOCl4* on the clean face broke up, so it may split as it lands. Its state is only the lowest that stayed whole."]}, "run_times": ["a search for a fragment's layers with the learned potential PET-MAD (138 atoms): 4,027 s on 16 vCPUs (AMD EPYC).", "anneals by molecular dynamics, and relaxations with a learned potential, and not DFT (98 atoms): 57 s on one shared H100.", "relaxations with a learned potential, and not DFT, 2 runs (98 to 104 atoms): 3 s each on one shared H100.", "rev-vdW-DF2 relaxation of a slab in our DFT code, 10 runs (98 to 104 atoms): 101 to 1,405 s each on 16 vCPUs (AMD EPYC, Intel Xeon).", "rev-vdW-DF2 single point on a slab in our DFT code, with a search for lower electronic states, 5 runs (98 to 104 atoms): 35 to 570 s each on 16 vCPUs (AMD EPYC, Intel Xeon).", "a search for a fragment's poses with the learned potential PET-MAD (72 atoms): 441 s on 16 vCPUs (AMD EPYC).", "a search for a fragment's poses among spectators with the learned potential PET-MAD (104 atoms): 1,434 s on 16 vCPUs (AMD EPYC).", "r²SCAN+rVV10 single point on a slab in our DFT code, with a search for lower electronic states, 3 runs (98 to 104 atoms): 206 to 417 s each on 16 vCPUs (AMD EPYC, Intel Xeon).", "optB88-vdW single point on a slab in our DFT code, with a search for lower electronic states, 3 runs (98 to 104 atoms): 84 to 130 s each on 16 vCPUs (AMD EPYC, Intel Xeon).", "RPBE single point on a slab in our DFT code, with a search for lower electronic states, 3 runs (98 to 104 atoms): 49 to 108 s each on 16 vCPUs (AMD EPYC).", "rev-vdW-DF2 force constants of an adsorbate by finite differences in our DFT code (104 atoms): 497 s on 16 vCPUs (AMD EPYC).", "rev-vdW-DF2 relaxation with a molecule's height held in our DFT code, with the learned potential PET-MAD choosing the steps (104 atoms): 1,185 s on 16 vCPUs (Intel Xeon).", "rev-vdW-DF2 single point on a slab in our DFT code, with a search for lower electronic states (104 atoms): 501 s on 32 vCPUs (Intel Xeon).", "r²SCAN+rVV10 single point on a slab in our DFT code, with a search for lower electronic states (104 atoms): 3,040 s on 32 vCPUs (Intel Xeon).", "optB88-vdW single point on a slab in our DFT code, with a search for lower electronic states (104 atoms): 422 s on 32 vCPUs (Intel Xeon).", "RPBE single point on a slab in our DFT code, with a search for lower electronic states (104 atoms): 276 s on 32 vCPUs (AMD EPYC)."]}